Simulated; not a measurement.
{"formula": "K5BaI6", "space_group": "C2/m", "property": "electric field gradients and quadrupole couplings", "method": {"name": "r²SCAN+rVV10", "program": "our DFT code", "known_error": "In our tests on 74 crystals, 83 quadrupole couplings of various elements lay typically 10% from the measured ones, and within 25% four times in five, though small ones can be far off."}, "notes": ["The gradients are for atoms at rest. Vzz is the tensor's principal value of largest size. A coupling is the size of eQVzz/h, for the isotope's tabulated quadrupole moment Q (Stone, IAEA, INDC(NDS)-0833, 2021). A site's number counts its element's sites in the structure's order.", "Spin–orbit coupling is left out, which can move the gradients at and beside I. In our tests it moved some heavy elements' by next to nothing, and Bi's in Bi₂Se₃ by over half."], "structure": {"cell": {"a": 8.577, "b": 14.834, "c": 8.582, "beta": 109.42}, "sites": [["K", "2a", 0, 0, 0], ["K", "4g", 0, 0.333, 0], ["K", "4h", 0, 0.1666, 0.5], ["Ba", "2d", 0, 0.5, 0.5], ["I", "4i", 0.2507, 0, 0.7505], ["I", "8j", 0.2498, 0.3336, 0.7496]], "relaxed_in": "r²SCAN+rVV10", "starting_structure": "a guess, made by putting other elements into another crystal's structure, and relaxing or resizing it with learned potentials"}, "values": {"sites": {"K1": {"Vzz_1e21_V_per_m2": 0.14, "asymmetry": 0.1, "isotope": "39K", "quadrupole_coupling_size_MHz": 0.2, "highest_NQR_line_MHz": 0.1}, "K2": {"Vzz_1e21_V_per_m2": -0.05, "asymmetry": 0.05, "isotope": "39K", "quadrupole_coupling_size_MHz": 0.077, "highest_NQR_line_MHz": 0.039}, "K3": {"Vzz_1e21_V_per_m2": 0.01}, "Ba": {"Vzz_1e21_V_per_m2": -0.21, "asymmetry": 0.32, "isotope": "137Ba", "quadrupole_coupling_size_MHz": 1.22, "highest_NQR_line_MHz": 0.622}, "I1": {"Vzz_1e21_V_per_m2": 2.65, "asymmetry": 0.0, "Vzz_axis": "along its bonds to Ba and K", "isotope": "127I", "quadrupole_coupling_size_MHz": 44.1, "highest_NQR_line_MHz": 13.2}, "I2": {"Vzz_1e21_V_per_m2": 2.61, "asymmetry": 0.03, "Vzz_axis": "along its bonds to Ba and K", "isotope": "127I", "quadrupole_coupling_size_MHz": 43.4, "highest_NQR_line_MHz": 13.0}}}, "ground_state": {"method": "r²SCAN+rVV10", "program": "our DFT code", "energy_above_hull_meV_per_atom": 58, "magnetic_order": "none"}, "repeats": [{"of": "a calculation of field gradients", "report": ["Electric field gradients at I, by VASP in r²SCAN+rVV10, for the crystal at rest. Vzz is the tensor's principal value of largest size, in 10²¹ V/m², and η its asymmetry. C_Q is the size of eQVzz/h, for ¹²⁷I, which has spin 5/2 and Q = −688 mb. Every atom is held where it was in our DFT code's calculation of the field gradients.", "I1: Vzz = +2.49 along its bonds to Ba and K and η = 0.00, so ¹²⁷I has C_Q = 41.5 MHz and its highest NQR line at 12.4 MHz.", "I2: Vzz = +2.45 along its bonds to Ba and K and η = 0.03, so ¹²⁷I has C_Q = 40.7 MHz and its highest NQR line at 12.2 MHz.", "Of these sites I1 counts, since its gradient is the largest.", "Vzz at other sites: K1 +0.13, K2 −0.05, K3 +0.01, Ba −0.18.", "Spin–orbit coupling is left out, which can move the gradients at and beside I.", "In our tests in r²SCAN, gradients of over 10²¹ V/m² differed between the two codes by 2.5% in the median, and by 14% or more at one site in ten.", "The number of sites follows from the structure, which the repeat holds, so it isn't checked."]}], "notes_on_the_results": {"notes": ["By Löwdin's projections, I1's p orbital along the axis of Vzz holds 1.85 electrons, and the two across it 1.89 each on average; I2's p orbital along the axis of Vzz holds 1.85 electrons, and the two across it 1.89 each on average. These counts move charge from anions to cations, so they compare only between sites with like neighbours, and to about 0.03 electron. In our tests an imbalance of under 0.2 electron followed the gradient poorly.", "At K1, K2, K3 and Ba, a coarser mesh of k-points may change the gradient by up to a quarter, or by 0.04 × 10²¹ V/m² where it is small.", "At K3 the asymmetry comes out as 0.75, and 39K's coupling and highest NQR line as 0.02 and 0.011 MHz. Only Vzz is given as a value, and it shows only that the gradient is near zero, since in a metal so small a one may be mostly the k-mesh's noise.", "The remaining notes are on the crystal's structure and ground state.", "The ground state's Fermi level lies about 0.4 eV above a gap of about 4.6 eV, with 1 electron between them for every 12 atoms."]}, "run_times": {"this_property": ["Our DFT code, r²SCAN+rVV10 single point with electric field gradients, 2 runs (12 atoms): 27 s (192 k-points) and 38 s (448 k-points) on 16 vCPUs (Intel Xeon).", "Our DFT code, r²SCAN+rVV10 single point (12 atoms, 192 k-points): 43 s on 16 vCPUs (Intel Xeon).", "Together these used 29 vCPU-minutes."]}}